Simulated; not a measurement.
{"formula": "Li2MnO2", "space_group": "P-3m1", "property": "relaxed structure and formation energy", "method": {"name": "r²SCAN+U (U = 1.7 eV on Mn)", "program": "dft", "known_error": "On oxides and halides with a U in our tests, it missed measured formation enthalpies by 0.03 eV per atom and volumes by 1% on average. Its competing phases and elements may have used any of our builds. Put on one zero, their energies agreed within 0.13 meV per atom in nine of ten, but about one magnetic run in fifty ended in another state."}, "notes": ["A learned potential took the relaxation's first steps, and DFT finished it. No distortion of lower symmetry was looked for, except any that an order of spins or orbitals brings, so the crystal may be unstable against one.", "The hull is built from a list of measured and predicted phases of these elements, in the same method. Most of those were relaxed by a learned potential and then loosely by DFT, which in a few left the potential's cell as it was.", "The energies of the metals with a U, and of O₂, F₂ and Cl₂, each have a shift that is fitted to measured formation enthalpies.", "The formation energy is relative to bcc Li, Mn's fitted energy and O₂'s fitted energy.", "A non-collinear magnetic order, of which none was calculated, may be lower.", "Its gap is called direct or indirect in the zone of the magnetic cell, which is 4 times as large as the crystal's primitive cell and folds its bands.", "In our tests on oxides of divalent Mn or Ni, the gap in r²SCAN with a U was mostly too narrow, by up to 1.8 eV.", "r²SCAN+U can choose the wrong magnetic order, or give one to a crystal that really has none."], "caution": "Some of these results are doubtful; see the notes after them.", "values": {"formation_energy_eV_per_atom": -2.002, "energy_above_hull_meV_per_atom": 6, "band_gap_eV": 3.4, "gap_is_direct": false, "least_direct_gap_eV": 3.46, "density_g_per_cm3": 3.65, "volume_Å3_per_atom": 9.16, "magnetic_order": "antiferromagnetic", "kind_of_order_is_decided_in_this_method": true, "net_moment_μB_per_formula_unit": 0.0, "dimensions_of_bonding": 3, "is_polar": false, "nearest_neighbours_Å": {"Li–O": 1.94, "Mn–O": 2.25}, "neighbours": {"Li": "4 O (3 at 1.94 and 1 at 2.01 Å) [LiO₄ tetrahedron]", "Mn": "6 O at 2.25 Å [MnO₆ octahedron]", "O": "4 Li (3 at 1.94 and 1 at 2.01 Å) and 3 Mn at 2.25 Å"}, "shortest_distances_of_other_pairs_Å": {"Li–Li": 2.28, "Li–Mn": 2.67, "Mn–Mn": 3.17}, "lowest_mixture_of_other_formulas": [{"formula": "Li6MnO4", "space_group": "P4_2/nmc", "share_of_atoms": 0.733, "formation_energy_eV_per_atom": -2.022, "structure_is_from": "the Materials Project"}, {"formula": "MnO", "space_group": "Fm-3m", "share_of_atoms": 0.267, "formation_energy_eV_per_atom": -1.97, "structure_is_from": "the Materials Project"}], "energy_above_that_mixture_meV_per_atom": 6}, "measured": ["Measured at an unlisted temperature: a = 3.195 Å and c = 5.303 Å (David et al., Revue de Chimie Minerale 20, 636, 1983; COD 1513959). The relaxed volume is 2.3% smaller. In the measured cell, the relaxed fractional coordinates put every atom within 0.11 Å of its measured place. One Li atom's 3 nearest Li in the measured crystal lie at a mean of 2.18 Å, and in the relaxed one the same atoms lie at a mean of 2.28 Å. Either the calculation or the measurement may be at fault, since published coordinates are often much less sure than the cell.", "Measured: volume 9.38 Å³/atom (diffraction)."], "structure": {"cell": {"a": 3.169, "c": 5.268}, "sites": [["Li", "2d", "1/3", "2/3", 0.3703], ["Mn", "1a", 0, 0, 0], ["O", "2d", "1/3", "2/3", 0.7519]], "relaxed_in": "r²SCAN+U (U = 1.7 eV on Mn)", "before_relaxation": {"source": "a measured one from the Crystallography Open Database", "space_group": "P-3m1", "cell": {"a": 3.195, "c": 5.303}, "sites": [["Li", "2d", "1/3", "2/3", 0.391], ["Mn", "1a", 0, 0, 0], ["O", "2d", "1/3", "2/3", 0.751]]}}, "notes_on_the_results": {"notes": ["Through its 4 O, Li shares edges with 3 Li and 3 Mn, and corners with 6 Li (Li–O–Li 110°) and 6 Mn. Through its 6 O, Mn shares edges with 6 Li and 6 Mn, and corners with 12 Li.", "Another structure of this formula, one from the Materials Project in space group Cm, lies 61 meV per atom above the crystal.", "The relaxed crystal is itself among the listed phases, one from the Materials Project, and the Materials Project or the COD lists a sample in its space group.", "In its magnetic order, a distortion shifts atoms by up to 0.02 Å, which is averaged out in the structure that is given.", "Occupations of the d shells' natural orbitals, out of 1 for each spin, with U = 1.7 eV on Mn: Mn, majority 1.00 × 5 and minority 0.10 × 2, 0.04 × 2, 0.03."]}, "run_times": {"relaxation_and_ground_state": ["r²SCAN+U single point, 10 runs (spin-polarised): from 5 s (5 atoms, 288 k-points, light settings) to 14 s (20 atoms, 60 k-points, light settings) on 4 vCPUs (AMD EPYC), summing to 79 s.", "r²SCAN+U single point, 2 runs (spin-polarised): 7 s (10 atoms, 576 k-points) and 13 s (20 atoms, 288 k-points) on 16 vCPUs (AMD EPYC).", "r²SCAN+U relaxation (5 atoms, 240 k-points, spin-polarised, 6 steps): 7 s on 4 vCPUs (AMD EPYC).", "r²SCAN+U relaxation, 2 runs (spin-polarised, 6 steps): 7 s (10 atoms, 96 k-points) and 9 s (20 atoms, 50 k-points) on 16 vCPUs (AMD EPYC).", "r²SCAN+U single point with band energies, 3 runs (20 atoms, 288 k-points, spin-polarised): from 11 s (bands at 30 k-points) to 36 s (bands at 102 k-points) on 16 vCPUs, summing to 60 s.", "Together these used 31 vCPU-minutes."]}}